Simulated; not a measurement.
{"formula": "LiCuZrSeS2", "space_group": "Cmcm", "property": "relaxed structure and formation energy", "method": {"name": "r²SCAN", "program": "dft", "known_error": "On compounds other than oxides and halides in our tests, it missed measured formation enthalpies by 0.06 eV per atom and volumes by 1.6% on average. Its competing phases and elements may have used any of our builds. Put on one zero, their energies agreed within 0.13 meV per atom in nine of ten, but about one magnetic run in fifty ended in another state."}, "notes": ["A learned potential took the relaxation's first steps, and DFT finished it. No distortion of lower symmetry was looked for, except any that an order of spins or orbitals brings, so the crystal may be unstable against one.", "The hull is built from a list of measured and predicted phases of these elements, in the same method. Most of those were relaxed by a learned potential and then loosely by DFT, which in a few left the potential's cell as it was.", "In our tests the cohesive energies of 22 transition metals missed by 0.4 eV per atom on average, and a compound carries its elements' errors in proportion.", "Our list of phases has no other structure of this formula, so none was compared.", "r²SCAN puts Cu's and Ag's filled d levels too high, so such a compound's gap is typically 0.6 to 1.1 eV too narrow, and can close."], "caution": "Some of these results are doubtful; see the notes after them.", "structure": {"cell": {"a": 3.68, "b": 12.562, "c": 9.985}, "sites": [["Li", "4c", 0, 0.2232, 0.25], ["Cu", "4c", 0, 0.525, 0.25], ["Zr", "4a", 0, 0, 0], ["Se", "4c", 0, 0.8998, 0.25], ["S", "8f", 0, 0.3678, 0.5691]], "relaxed_in": "r²SCAN", "before_relaxation": {"source": "a calculated one from the Open Quantum Materials Database", "space_group": "Cmcm", "cell": {"a": 3.663, "b": 12.551, "c": 9.939}, "sites": [["Li", "4c", 0, 0.2135, 0.25], ["Cu", "4c", 0, 0.5235, 0.25], ["Zr", "4a", 0, 0, 0], ["Se", "4c", 0, 0.8956, 0.25], ["S", "8f", 0, 0.3657, 0.5693]]}}, "values": {"formation_energy_eV_per_atom": -1.306, "energy_above_hull_meV_per_atom": 30, "cohesive_energy_eV_per_atom": 4.57, "band_gap_eV": 0.45, "gap_is_direct": true, "least_direct_gap_eV": 0.45, "density_g_per_cm3": 4.39, "volume_Å3_per_atom": 19.23, "magnetic_order": "none", "dimensions_of_bonding": 3, "is_polar": false, "nearest_neighbours_Å": {"Cu–S": 2.25, "Cu–Se": 2.42, "Zr–S": 2.57, "Li–S": 2.82}, "neighbours": {"Li": "4 S at 2.82 Å and 2 Se at 2.88 Å [LiS₄Se₂ trigonal prism]", "Cu": "2 S at 2.25 Å, 2 Se at 2.42 Å, 2 Li at 3.10 Å and 4 Zr at 3.12 Å [CuS₂Se₂ tetrahedron, angles 99 to 113°]", "Zr": "4 S at 2.57 Å, 2 Se at 2.80 Å and 4 Cu at 3.12 Å [ZrS₄Se₂ octahedron]", "Se": "2 Cu at 2.42 Å (99° apart), 2 Zr at 2.80 Å and 2 Li at 2.88 Å", "S": "1 Cu at 2.25 Å, 2 Zr at 2.57 Å and 2 Li at 2.82 Å"}, "shortest_distances_of_other_pairs_Å": {"Li–Li": 3.68, "Cu–Cu": 3.68, "Zr–Zr": 3.68, "Li–Zr": 3.75}, "lowest_mixture_of_other_formulas": [{"formula": "Li2ZrS3", "space_group": "C2/m", "share_of_atoms": 0.5, "formation_energy_eV_per_atom": -1.732, "structure_is_by_analogy": true}, {"formula": "Cu2ZrSe2S", "space_group": "C2/m", "share_of_atoms": 0.5, "formation_energy_eV_per_atom": -0.941, "structure_is_from": "OQMD"}], "energy_above_that_mixture_meV_per_atom": 30}, "notes_on_the_results": {"notes": ["With a gap as narrow as this crystal's, r²SCAN can put the wrong valley lowest, as it does in Ge.", "Through its 2 Se and 4 S, Li shares faces with 2 Li, edges with 3 Cu and 2 Zr, and corners with 2 Cu and 8 Zr. Through its 2 Se and 2 S, Cu shares edges with 3 Li and 4 Zr, and corners with 2 Li and 2 Cu (Cu–Se–Cu 99°). Through its 2 Se and 4 S, Zr shares edges with 2 Li, 4 Cu and 2 Zr, and corners with 8 Li and 2 Zr (Zr–Se–Zr 126°).", "The formation energy is relative to bcc Li, fcc Cu, ω-Zr (lower in r²SCAN than its usual form), trigonal Se and orthorhombic S₈.", "No moments survive from a start with parallel spins.", "The band gap is direct, at the zone-boundary point k = (0, 1, 0). Here k is in the reciprocal axes of the conventional cell."]}, "run_times": {"relaxation_and_ground_state": ["The learned potential PET-MAD, first guess at the structure, which DFT may not use (12 atoms): 12 s on 4 vCPUs (Intel Xeon).", "r²SCAN single point, 2 runs (12 atoms): 15 s (48 k-points, spin-polarised) and 15 s (192 k-points) on 4 vCPUs (Intel Xeon).", "r²SCAN relaxation, 2 runs (12 atoms): 7 s (160 k-points, 2 steps) and 12 s (96 k-points, 7 steps) on 16 vCPUs (Intel Xeon).", "r²SCAN single point with band energies (12 atoms, 120 k-points, bands at 131 k-points): 6 s on 16 vCPUs (AMD EPYC).", "r²SCAN single point with band energies (12 atoms, 120 k-points, bands at 14 k-points): 19 s on 4 vCPUs (Intel Xeon).", "Together these used 11 vCPU-minutes."]}}